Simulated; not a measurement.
{"formula": "TiIrPtGa", "space_group": "I-4m2", "property": "Bader charges", "method": {"name": "r²SCAN, with Bader's analysis of the density", "program": "our DFT code", "known_error": "In our tests on over 100 crystals, our DFT code's and VASP's mean charges of an element differed by 0.01 e in the median, and by about 0.3 e at most, in perchlorates, where our DFT code's match a calculation with all the electrons."}, "notes": ["A Bader charge is not an oxidation state: in a salt it's usually smaller, and in an alloy it also counts how the atoms share the space.", "Our own script averages the atoms' charges, and gives any maximum of the density on a bond between two like atoms of a non-metal or metalloid to those atoms.", "Electrons between the atoms, as in an electride, count as an atom's unless the density has a maximum there.", "The values leave out spin–orbit coupling."], "structure": {"cell": {"a": 3.978, "c": 7.369}, "sites": [["Ti", "2a", 0, 0, 0], ["Ir", "2c", 0, 0.5, 0.25], ["Pt", "2d", 0, 0.5, 0.75], ["Ga", "2b", 0, 0, 0.5]], "relaxed_in": "r²SCAN", "starting_structure": "a calculated one from the Alexandria database"}, "values": {"mean_charges_e": {"Ti": 1.57, "Ir": -1.07, "Pt": -1.04, "Ga": 0.54}, "mean_basin_volumes_Å3": {"Ti": 8.9, "Ir": 19.2, "Pt": 18.8, "Ga": 11.5}}, "ground_state": {"method": "r²SCAN", "program": "our DFT code", "energy_above_hull_meV_per_atom": 0, "magnetic_order": "none"}, "run_times": {"this_property": ["Our DFT code, r²SCAN single point with Bader charges (4 atoms, 3,456 k-points): 28 s on 4 vCPUs (AMD EPYC)."]}}